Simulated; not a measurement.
{"film": "amorphous Ga–Zn oxide (Ga:Zn = 2:1)", "defect": "an oxygen vacancy", "method": "Plane-wave PAW DFT in VASP 6.6.1, with the potentials In_d, Ga_d_GW, Zn, O and H, at 450 eV, in a periodic amorphous cell of about 72 metal atoms, made self-consistent at the one k-point (¼, ¼, ¼). Each run begins with a rough one in PBEsol, which in a charged cell gives a BRMIX warning, as it starts from neutral atoms. Every run is a single point at a structure that r²SCAN relaxed in our DFT code, in a cell that a learned potential had quenched. A defect's structure is a minimum from a search about one site. It needn't be the lowest there, nor its charge the stable one. The cell has one defect for about 100 O, and a uniform background cancels any charge. Its O are matched to the perfect film's by the least movement, which also names any vacant site, and a distance from the defect is from the nearest of that site and its H. r²SCAN and LAK are meta-GGAs, and HSE06 is a screened hybrid. A quadrupole coupling, as NMR sees it, is C_Q = eQV_zz/h, where V_zz is the largest principal value in size of the electric field gradient at the nucleus, with the atoms at rest and no spin. η is that tensor's asymmetry, from 0 to 1, and near 1 the sign of C_Q means little. Q is 2.85783 for ²H, −25.58 for ¹⁷O, 772 for ¹¹⁵In, 107 for ⁷¹Ga and 122 for ⁶⁷Zn, in mb (Pyykkö, Mol. Phys. 116, 1328, 2018), the last good to 8%. The cores are frozen, so their polarisation is left out. The atoms described are any H, any hydroxyl's O, the nearest metal to any H on metal and, where electrons are trapped, the nearby metal or pair of metals whose spheres gain most s electrons in r²SCAN. Beside an H, those must also match the metals that hold the electrons in our DFT code. If that leaves no O or no metal, the most changed one is added, which is that within 4 Å whose 1s level the defect moves most, up or down. In, Ga and Zn count as bonded to O within 2.65, 2.35 and 2.5 Å, and to H within 2.45, 2.2 and 2.25, and H to O within 1.3.", "film's_making": "The film is modelled by 8 cubic, periodic and stoichiometric cells of 168 atoms, with no surface and no hydrogen of their own. A learned potential cooled each from a melt, at 10 K/ps from 1,900 to 700 K, at no pressure. r²SCAN relaxed the cells to zero pressure, though a cube keeps a shear stress of about 1 GPa, and aged them: it put a vacancy (neutral, and +2) or a proton at each O, or a hydride beside each metal atom, relaxed, undid that and relaxed again, and kept any form that was over 0.04 eV lower with no O–O or metal–metal bond. A wider search can still find lower ones. A sputtered or ALD film isn't made so, and its structure may differ.", "known_errors": "Against PySCF's r²SCAN with all electrons in 11 small molecules, the gradients at In, Ga and Zn were on average 10 to 12% too small with the usual potentials, and 2 to 4% with semicore ones, which free the next s and p shells. With either they were about 4% too small at O, and 3% too large at H. In four cells of amorphous InGaZnO₄, semicore potentials raised In's by 10%, Ga's by 9% and Zn's by 4%. No value here is corrected for that. In five defects' cells with the usual potentials, a cutoff of 600 eV or four k-points moved an element's in r²SCAN by under 1% on average. No larger cell was tried, and no second code has repeated a film.", "lab_check": "Against seven measured couplings of Zn, Ga and O in crystalline oxides and hydroxides, r²SCAN's median miss was 20%, which misses our bar of 15%, LAK's 20% and HSE06's 18%. r²SCAN's were 20 to 26% too small at three Ga, 43% at the one Zn, and up to 17% too large at three O. With semicore potentials, which we tried afterwards, its median miss was 18%. We found none at In or H, or in a film.", "series": "Quadrupole couplings: oxygen vacancies in amorphous Ga–Zn oxide (Ga:Zn = 2:1)", "cell": {"name": "cell 5, site 152", "atoms_with_no_defect": "Ga48 Zn24 O96", "side_Å": 12.79, "film's_density_g/cm³": 5.08}, "charge": "+2", "metals_about_the_vacant_site_in_the_perfect_film": "Ga2Zn", "atoms_within_4_Å_of_the_defect_or_described_below,_by_their_numbers_in_this_cell,_xyz_in_Å": "the vacant site: 0.00 0.00 0.00; Zn 61: 0.76 0.11 1.50; O 105: 1.93 -0.15 -0.09; O 111: -0.31 1.57 -1.26; Ga 6: 1.40 0.99 -1.34; O 89: -0.53 1.59 1.72; Ga 11: -1.37 2.15 0.15; O 80: -0.21 -1.49 2.07; O 115: -2.26 -0.66 -1.55; O 95: 0.12 -2.68 -1.11; Ga 9: -1.67 -2.37 -1.01; Zn 60: -1.48 0.67 -2.69; Ga 12: -2.05 -1.68 1.96; O 133: 1.78 0.11 -2.91; O 148: 2.51 0.22 2.37; O 143: -3.24 -0.39 1.32; O 149: -3.13 1.76 0.03; Ga 33: 1.73 -3.16 -0.32; O 98: 2.36 -2.46 1.21; Ga 3: 3.52 -0.63 0.85; Ga 21: -3.73 0.03 -0.57; O 85: -2.46 -2.84 0.60; O 154: 2.57 2.46 -1.47; Ga 32: 1.13 -2.68 2.57", "about_this_form": ["The film doesn't go back once this defect is undone, so its changes include a lasting rearrangement."], "nuclei": [{"nucleus": "¹⁷O of atom 89", "is": "the most changed O within 4 Å", "neighbours_(and_how_many_O_each_metal_has)": "Ga at 1.86 Å (4 O), Ga at 1.87 Å (4 O), Zn at 1.98 Å (4 O)", "from_the_defect_Å": 2.4, "in_the_perfect_film": "Ga at 1.84 Å (5 O), Ga at 1.89 Å (5 O), Zn at 1.94 Å (5 O)", "moved_from_there_Å": 0.71, "in_the_perfect_film_in_r²SCAN": {"C_Q_MHz": 3.94, "η": 0.54}, "C_Q_MHz": {"r²SCAN": 5.63, "LAK": 5.23, "HSE06": 5.84}, "η": {"r²SCAN": 0.59, "LAK": 0.61, "HSE06": 0.61}}, {"nucleus": "⁷¹Ga of atom 21", "is": "the most changed metal within 4 Å", "neighbours": "O at 1.90, 1.92, 1.93, 1.97 and 2.00 Å; nearest metal Zn at 2.96 Å", "from_the_defect_Å": 3.78, "in_the_perfect_film": "O at 1.84, 1.86, 1.86 and 1.88 Å; nearest metal Zn at 2.84 Å", "moved_from_there_Å": 0.55, "in_the_perfect_film_in_r²SCAN": {"C_Q_MHz": 33.0, "η": 0.14}, "C_Q_MHz": {"r²SCAN": 17.2, "LAK": 17.3, "HSE06": 17.7}, "η": {"r²SCAN": 0.8, "LAK": 0.81, "HSE06": 0.8}}], "other_atoms_within_4_Å": {"columns": "the atom (and its neighbours), its distance from the defect in Å, C_Q in MHz in the perfect film in r²SCAN, the same here in r²SCAN, LAK and HSE06, and η here in r²SCAN", "rows": ["Zn 61 (4 O) 1.69 35.5 -14.2 -14.4 -14.7 0.77", "O 105 (Ga2Zn, was Ga3Zn) 1.94 -1.73 4.51 4.20 4.67 0.72", "O 111 (Ga2Zn, was Ga3Zn) 2.04 1.92 3.80 3.55 -3.97 0.98", "Ga 6 (4 O, was 5 O) 2.18 -11.5 14.0 14.1 14.7 0.50", "Ga 11 (4 O, was 5 O) 2.55 18.8 21.6 21.6 22.2 0.27", "O 80 (Ga2Zn) 2.56 3.80 5.82 5.44 6.01 0.55", "O 115 (Ga2Zn) 2.82 5.97 5.95 5.59 6.15 0.49", "O 95 (Ga3) 2.91 5.83 5.46 5.08 5.64 0.93", "Ga 9 (4 O) 3.07 -19.0 -11.8 -11.8 -12.3 0.82", "Zn 60 (4 O) 3.15 23.8 -22.8 -23.0 -23.7 0.85", "Ga 12 (4 O) 3.30 6.1 19.2 19.1 19.7 0.60", "O 133 (Ga2Zn) 3.41 4.46 5.29 4.95 5.47 0.52", "O 148 (Ga2Zn2) 3.46 1.95 2.10 1.97 2.14 0.02", "O 143 (Ga3, was Ga4) 3.52 3.16 6.00 5.68 6.18 0.50", "O 149 (Ga2Zn, was Ga3Zn) 3.59 3.46 5.19 4.92 5.34 0.20", "Ga 33 (4 O) 3.62 -16.9 -23.3 -23.3 -24.4 0.02", "O 98 (Ga3, was Ga2Zn) 3.62 4.01 5.58 5.29 5.73 0.22", "Ga 3 (6 O, was 5 O) 3.68 28.4 26.0 26.5 26.7 0.45", "O 85 (Ga2Zn) 3.80 5.79 4.81 4.53 4.94 0.40", "O 154 (Ga3) 3.85 4.84 5.88 5.43 6.10 0.44", "Ga 32 (4 O) 3.88 -14.2 -5.1 -5.0 -5.2 0.79"]}, "run_times": ["r²SCAN ground state, with core levels and field gradients, in VASP, 2 runs (167 to 168 atoms): 681 to 1,176 s each on 16 vCPUs (AMD EPYC).", "LAK ground state, with core levels and field gradients, in VASP (167 atoms): 619 s on 16 vCPUs (AMD EPYC).", "HSE06 ground state, with core levels and field gradients, in VASP (167 atoms): 3,793 s on 16 vCPUs (Intel Xeon)."]}